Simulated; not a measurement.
{"formula": "TaO2At", "space_group": "Cmcm", "property": "electric field gradients and quadrupole couplings", "method": {"name": "r²SCAN+rVV10", "program": "dft", "known_error": "In our tests on 74 crystals, 83 quadrupole couplings of various elements lay typically 10% from the measured ones, and within 25% four times in five, though small ones can be far off."}, "notes": ["The gradients are for atoms at rest. Vzz is the tensor's principal value of largest size. A coupling is the size of eQVzz/h, for the isotope's tabulated quadrupole moment Q (Stone, IAEA, INDC(NDS)-0833, 2021). A site's number counts its element's sites in the structure's order.", "Spin–orbit coupling is left out, which can move the gradients at and beside Ta and At. In our tests it moved some heavy elements' by next to nothing, and Bi's in Bi₂Se₃ by over half.", "We haven't compared a gradient at At with measurement, so the known error doesn't cover it.", "The remaining notes are on the crystal's structure and ground state.", "Nearly all the compounds of At from which the hull is built are copies of like elements' compounds, so a missing competing phase is likelier than usual.", "Spin–orbit coupling, left out unless a result names it, is strong in At. In our r²SCAN tests it raised four astatides' formation energies by 0.2 eV per At atom, lowered KAtF₄'s by as much, and narrowed the astatides' gaps by up to 0.9 eV.", "The ground state's two gaps alone don't show whether spin–orbit coupling has inverted the bands."], "caution": "The crystal's structure or ground state is in some doubt; see the notes after the results.", "values": {"sites": {"Ta": {"Vzz_1e21_V_per_m2": -51.5, "asymmetry": 0.57, "isotope": "181Ta", "quadrupole_coupling_size_MHz": 3950, "highest_NQR_line_MHz": 818}, "O1": {"Vzz_1e21_V_per_m2": -0.61, "asymmetry": 0.28, "Vzz_axis": "along c", "isotope": "17O", "quadrupole_coupling_size_MHz": 0.379, "highest_NQR_line_MHz": 0.112}, "O2": {"Vzz_1e21_V_per_m2": -4.15, "asymmetry": 0.34, "Vzz_axis": "along a", "isotope": "17O", "quadrupole_coupling_size_MHz": 2.57, "highest_NQR_line_MHz": 0.755}, "At": {"Vzz_1e21_V_per_m2": -79.5, "asymmetry": 0.03}}}, "structure": {"cell": {"a": 3.85, "b": 21.5, "c": 3.814}, "sites": [["Ta", "4c", 0, 0.0639, 0.25], ["O", "4c", 0, 0.5706, 0.25], ["O", "4c", 0, 0.9688, 0.25], ["At", "4c", 0, 0.8259, 0.25]], "relaxed_in": "r²SCAN+rVV10", "starting_structure": "a guess, made by putting other elements into another crystal's structure, with its cell estimated from like compounds, by learned potentials and a fit to DFT's volumes"}, "ground_state": {"method": "r²SCAN+rVV10", "program": "dft", "energy_above_hull_meV_per_atom": 0, "magnetic_order": "none"}, "notes_on_the_results": {"notes": ["By Löwdin's projections, O1's p orbital along the axis of Vzz holds 1.65 electrons, and the two across it 1.63 each on average; O2's p orbital along the axis of Vzz holds 1.73 electrons, and the two across it 1.61 each on average. These counts move charge from anions to cations, so they compare only between sites with like neighbours, and to about 0.03 electron. In our tests an imbalance of under 0.2 electron followed the gradient poorly.", "The remaining notes are on the crystal's structure and ground state.", "In r²SCAN+rVV10, a gap as narrow as this crystal's is often half the real one, or less."]}, "run_times": {"this_property": ["r²SCAN+rVV10 single point with electric field gradients (8 atoms, 240 k-points): 27 s on 4 vCPUs (Intel Xeon).", "r²SCAN+rVV10 single point (8 atoms, 240 k-points): 38 s on 4 vCPUs (Intel Xeon).", "Together these used 4.3 vCPU-minutes."]}}